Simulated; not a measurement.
{"formula": "BaPbCr2O8", "space_group": "C2/m", "property": "electric field gradients and quadrupole couplings", "method": {"name": "r²SCAN", "program": "dft", "known_error": "In our tests on 74 crystals, 83 quadrupole couplings of various elements lay typically 10% from the measured ones, and within 25% four times in five, though small ones can be far off."}, "notes": ["The gradients are for atoms at rest. Vzz is the tensor's principal value of largest size. A coupling is the size of eQVzz/h, for the isotope's tabulated quadrupole moment Q (Stone, IAEA, INDC(NDS)-0833, 2021). A site's number counts its element's sites in the structure's order.", "Spin–orbit coupling is left out, which can move the gradients at and beside Pb. In our tests it moved some heavy elements' by next to nothing, and Bi's in Bi₂Se₃ by over half.", "We haven't compared a gradient at Pb with measurement, so the known error doesn't cover it.", "The remaining notes are on the crystal's structure and ground state.", "The gap in r²SCAN is typically 20 to 30% too narrow, by our tests."], "caution": "Some of these results are doubtful; see the notes after them.", "structure": {"cell": {"a": 8.471, "b": 5.712, "c": 8.536, "beta": 92.68}, "sites": [["Ba", "2a", 0, 0, 0], ["Pb", "2c", 0, 0, 0.5], ["Cr", "4i", 0.4022, 0, 0.7405], ["O", "4i", 0.2863, 0, 0.5832], ["O", "4i", 0.3089, 0, 0.904], ["O", "8j", 0.0128, 0.2617, 0.7375]], "relaxed_in": "r²SCAN", "starting_structure": "a calculated one from the Open Quantum Materials Database"}, "values": {"sites": {"Ba": {"Vzz_1e21_V_per_m2": -19.7, "asymmetry": 0.16, "isotope": "137Ba", "quadrupole_coupling_size_MHz": 113, "highest_NQR_line_MHz": 56.5}, "Pb": {"Vzz_1e21_V_per_m2": -19.6, "asymmetry": 0.04}, "Cr": {"Vzz_1e21_V_per_m2": 1.44, "asymmetry": 0.93, "isotope": "53Cr", "quadrupole_coupling_size_MHz": 5.21, "highest_NQR_line_MHz": 2.96}, "O1": {"Vzz_1e21_V_per_m2": 3.36, "asymmetry": 0.03, "Vzz_axis": "towards a neighbouring Cr", "isotope": "17O", "quadrupole_coupling_size_MHz": 2.08, "highest_NQR_line_MHz": 0.625}, "O2": {"Vzz_1e21_V_per_m2": 2.63, "asymmetry": 0.49, "Vzz_axis": "towards a neighbouring Cr", "isotope": "17O", "quadrupole_coupling_size_MHz": 1.63, "highest_NQR_line_MHz": 0.467}, "O3": {"Vzz_1e21_V_per_m2": 3.41, "asymmetry": 0.27, "Vzz_axis": "towards a neighbouring Cr", "isotope": "17O", "quadrupole_coupling_size_MHz": 2.11, "highest_NQR_line_MHz": 0.624}}}, "ground_state": {"method": "r²SCAN", "program": "dft", "energy_above_hull_meV_per_atom": 55, "magnetic_order": "none"}, "notes_on_the_results": {"notes": ["By Löwdin's projections, O1's p orbital along the axis of Vzz holds 1.49 electrons, and the two across it 1.61 each on average; O2's p orbital along the axis of Vzz holds 1.51 electrons, and the two across it 1.61 each on average; O3's p orbital along the axis of Vzz holds 1.51 electrons, and the two across it 1.63 each on average. These counts move charge from anions to cations, so they compare only between sites with like neighbours, and to about 0.03 electron. In our tests an imbalance of under 0.2 electron followed the gradient poorly.", "Where the asymmetry is near 1, Vzz's sign and axis say little."]}, "run_times": {"this_property": ["r²SCAN single point with electric field gradients (12 atoms, 243 k-points): 9 s on 16 vCPUs (Intel Xeon).", "r²SCAN single point (12 atoms, 243 k-points): 11 s on 16 vCPUs (Intel Xeon).", "Together these used 5.3 vCPU-minutes."]}}